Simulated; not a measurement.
{"formula": "TlNiGaO4", "space_group": "Imma", "property": "altermagnetism and spin splitting", "method": {"name": "r²SCAN+U (U = 2.4 eV on Ni)", "program": "dft", "known_error": "Its classing of a given order agreed with a second analysis for all 137 antiferromagnets in our tests, so it is as sure as the calculated order and structure."}, "notes": ["These values belong to the calculated collinear order, which may well not be the real one, and another order would have others.", "In the calculated order, spins are parallel out to 3.07 Å, and opposed in all of the Ni–Ni pairs at 5.32 Å and in 4/5 at 6.15 Å. The real crystal's pattern can be another.", "The values leave out spin–orbit coupling.", "The remaining notes are on the crystal's structure and ground state.", "In our tests on oxides of divalent Mn or Ni, the gap in r²SCAN with a U was mostly too narrow, by up to 1.8 eV.", "r²SCAN+U can choose the wrong magnetic order, or give one to a crystal that really has none."], "structure": {"cell": {"a": 6.147, "b": 6.23, "c": 8.635}, "sites": [["Tl", "4a", 0, 0, 0], ["Ni", "4c", 0.25, 0.25, 0.25], ["Ga", "4e", 0, 0.25, 0.6254], ["O", "8h", 0, 0.0081, 0.2581], ["O", "8i", 0.2385, 0.25, 0.4899]], "relaxed_in": "r²SCAN+U (U = 2.4 eV on Ni)", "starting_structure": "a calculated one from the Alexandria database"}, "values": {"is_altermagnet": false, "largest_spin_moment_within_a_sphere_μB": 1.7, "best_other_order_less_best_altermagnet_meV_per_magnetic_atom": -8.8}, "ground_state": {"method": "r²SCAN+U", "program": "dft", "energy_above_hull_meV_per_atom": 103, "magnetic_order": "antiferromagnetic"}, "notes_on_the_results": {"notes": ["It isn't an altermagnet, since a translation takes one spin's atoms to the other's, which makes the two spins' bands the same at every k-point. Of the orders that were searched, the best altermagnet lies 8.8 meV per Ni higher. That compares the best order of each sort on the structure and k-points of the search's rougher runs, and so leaves out what each gains by relaxing."]}}